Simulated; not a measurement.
{"formula": "YIr6Si4", "space_group": "P-6m2", "property": "optical response and colour of a metal", "method": {"name": "r²SCAN", "program": "dft", "known_error": "In our tests on 21 metals, its reflectance near 633 nm missed the measured one by 4 percentage points in the median, but by 19 to 28 in copper, TiN and AuAl₂, and in an earlier test by 38 in VN."}, "notes": ["The spectrum is that of independent particles, without local fields or spin–orbit coupling. The free electrons' damping isn't calculated, but taken as 0.1 eV. The transitions between bands are smeared by 0.1 eV, and their lifetimes, which would smooth peaks and dips, are left out.", "A reflectance is a flat surface's at normal incidence, and the colour is that of its mirror reflection in daylight. They and ε are means over polarisations. The film is free-standing and has that mean ε, and the sunlight is AM1.5G. The sphere is far smaller than the wavelength, and a value for a range is a mean over photon energy.", "The lowest plasmon is taken as the first energy at which ε₁ rises through zero with an ε₂ under 2, or under 5 if that zero is sharp. The strongest peak of energy loss can lie far higher. Over 8 eV ε₁ often grazes zero, so the plasmon can be many eV wide, and another zero could have counted. Its energy hasn't been tested against measurement."], "values": {"unscreened_plasma_energy_of_free_electrons_eV": 2.76, "least_unscreened_plasma_energy_over_polarisations_eV": 2.47, "polarisation_of_plasmon_and_onset": "along c", "lowest_plasmon_eV": 22.15, "interband_onset_eV": null, "reflectance_percent": {"450 nm": 44, "550 nm": 48, "633 nm": 50, "650 nm": 50}, "permittivity_at_633_nm": {"ε1": 9.6, "ε2": 21}, "interband_ε2": {"0.5 eV": 37, "0.75 eV": 34, "1 eV": 23, "1.25 eV": 18, "1.5 eV": 22, "2 eV": 20, "3 eV": 16, "5 eV": 11}, "colour_CIELAB": {"L*": 75, "a*": 0, "b*": 4, "C*": 4}, "sunlight_absorbed_by_an_opaque_piece_percent": 50, "daylight_through_a_10_nm_film_percent": 24, "width_of_hyperbolic_range_eV": 0.0, "absorption_of_a_small_sphere_in_water_um2_per_um3": {"400 to 700 nm": 11, "700 to 1350 nm": 4.9}, "mean_interband_ε2_from_800_to_2500_nm": 26}, "structure": {"cell": {"a": 6.986, "c": 3.816}, "sites": [["Y", "1a", 0, 0, 0], ["Ir", "3j", 0.5329, 0.4671, 0], ["Ir", "3k", 0.1978, 0.8022, 0.5], ["Si", "1c", "1/3", "2/3", 0], ["Si", "3k", 0.8033, 0.1967, 0.5]], "relaxed_in": "r²SCAN", "starting_structure": "a calculated one from the Alexandria database"}, "ground_state": {"method": "r²SCAN", "program": "dft", "energy_above_hull_meV_per_atom": 2, "magnetic_order": "none"}, "notes_on_the_results": {"notes": ["The free electrons' plasma energy is 2.76 eV (2.5 across c and 3.3 along c). The plasmon is given for light polarised along c, where the crystal conducts best. That polarisation's ε₁ first rises through zero at 0.95 eV, but with an ε₂ of 14 that is too damped to count as a plasmon. The lowest zero that is sharp, or has little loss, is the plasmon at 22.15 eV.", "For light polarised along c, the ε₂ of the transitions between bands is already over 1 at 0.3 eV, the lowest energy that is looked at, so no onset is given. A clear window, in which it stays under 1 just above the plasmon, is looked for only where the plasmon lies under 5 eV.", "At 633 nm, depending on the polarisation, it reflects 51% across c and 47% along c, a contrast of 4 points.", "The absorption of a small sphere of it in water has no strong, clear peak between 0.5 and 5 eV, but rises to 35 μm² per μm³ by 5 eV. The sphere's plasmon needs ε₁ near −3.5 and a small ε₂.", "From 6.86 eV to 7.55 eV, ε₁ is negative for one polarisation and positive for another, and that is the widest of several such stretches. But to count as hyperbolic it has to be larger in size than ε₂ in both, and no such range is 0.05 eV wide. Within that stretch it comes nearest at 7.08 eV, where ε is 0.87 + 8.6i across c and −0.68 + 8.2i along c."]}, "run_times": {"this_property": ["r²SCAN single point with independent-particle optics (11 atoms, 588 k-points, 150 bands, k·p interpolation between the k-points): 1.9 min on 4 vCPUs (AMD EPYC)."]}}